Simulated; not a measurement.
{"formula": "LaCeY2N4", "space_group": "P2/m", "property": "Bader charges", "method": {"name": "r²SCAN, with Bader's analysis of the density", "program": "our DFT code", "known_error": "In our tests on over 100 crystals, our DFT code's and VASP's mean charges of an element differed by 0.01 e in the median, and by about 0.3 e at most, in perchlorates, where our DFT code's match a calculation with all the electrons."}, "notes": ["A Bader charge is not an oxidation state: in a salt it's usually smaller, and in an alloy it also counts how the atoms share the space.", "Our own script averages the atoms' charges, and gives any maximum of the density on a bond between two like atoms of a non-metal or metalloid to those atoms.", "Electrons between the atoms, as in an electride, count as an atom's unless the density has a maximum there.", "The remaining notes are on the crystal's structure and ground state.", "r²SCAN leaves the 4f electron of trivalent Ce at the Fermi level, which can make an insulator a metal. A partly filled 4f shell has several states in r²SCAN, and a calculation can end in one that is up to 0.1 eV per atom above the lowest.", "r²SCAN can give a metal moments that are too large, or that the real one lacks, and can choose the wrong order."], "caution": "The crystal's structure or ground state is in some doubt; see the notes after the results.", "values": {"mean_charges_e": {"La": 1.74, "Ce": 1.83, "Y": 1.96, "N": -1.87}, "mean_basin_volumes_Å3": {"La": 18.8, "Ce": 17.9, "Y": 13.6, "N": 16.1}}, "structure": {"cell": {"a": 6.191, "b": 3.56, "c": 6.173, "beta": 109.31}, "sites": [["La", "1a", 0, 0, 0], ["Ce", "1f", 0, 0.5, 0.5], ["Y", "1e", 0.5, 0.5, 0], ["Y", "1g", 0.5, 0, 0.5], ["N", "2m", 0.2588, 0, 0.747], ["N", "2n", 0.2615, 0.5, 0.2614]], "relaxed_in": "r²SCAN", "starting_structure": "a calculated one from the Alexandria database"}, "ground_state": {"method": "r²SCAN", "program": "our DFT code", "energy_above_hull_meV_per_atom": 38, "magnetic_order": "antiferromagnetic", "kind_of_order_is_decided_in_this_method": false}, "notes_on_the_results": {"notes": ["The remaining notes are on the crystal's structure and ground state.", "The magnetic order is undecided, since the lowest states are too close to rank with confidence."]}, "run_times": {"this_property": ["Our DFT code, r²SCAN single point with Bader charges (16 atoms, 336 k-points, spin-polarised): 2.3 min on 16 vCPUs (Intel Xeon)."]}}